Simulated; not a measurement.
{"formula": "Mg2SiO4", "space_group": "Pnma", "property": "relaxed structure and ground state", "method": {"name": "r²SCAN0", "program": "dft", "in_general": "The crystal is relaxed with density functional theory in a plane-wave PAW code, using r²SCAN0, a hybrid of r²SCAN with a quarter of exact exchange, with spin. DFT starts from a learned potential's guess (PET-MAD or PET-OMat) where that lies near the starting structure, and from the starting structure too where the guess goes far. A few collinear magnetic orders are tried wherever a moment survives, and the relaxation keeps the starting symmetry unless such an order lowers it. All this is at 0 K, for perfectly ordered crystals, without zero-point energy, spin–orbit coupling, a Hubbard U or long-range dispersion forces. Here r²SCAN relaxes each crystal first and searches its magnetic orders. r²SCAN0 then relaxes it again on a coarser k-mesh, and its energy is corrected to the usual mesh by the change that r²SCAN shows between the two. In HSE06, where we tested it, that leaves an error of about 2 meV per atom in an insulator, and up to 20 in a metal. Where both functionals give a crystal no moments and a gap of over 0.15 eV, and r²SCAN shows that the coarser mesh displaces its structure, that is corrected in the same way."}, "values": {"volume_Å3_per_atom": 10.14, "density_g_per_cm3": 3.29, "formation_energy_eV_per_atom": -3.134, "band_gap_eV": 8.07, "least_direct_gap_eV": 8.07, "magnetic_order": "none"}, "structure": {"cell": {"a": 10.12, "b": 5.937, "c": 4.724}, "sites": [["Mg", "4a", 0, 0, 0], ["Mg", "4c", 0.2233, 0.25, 0.4913], ["Si", "4c", 0.4062, 0.25, 0.926], ["O", "4c", 0.0534, 0.25, 0.7217], ["O", "4c", 0.4086, 0.25, 0.2659], ["O", "8d", 0.1629, 0.5327, 0.2766]], "relaxed_in": "r²SCAN0", "starting_structure": "a measured one from the Crystallography Open Database", "before_relaxation": {"space_group": "Pnma", "cell": {"a": 10.201, "b": 5.983, "c": 4.755}, "sites": [["Mg", "4a", 0, 0, 0], ["Mg", "4c", 0.2227, 0.25, 0.4915], ["Si", "4c", 0.406, 0.25, 0.9264], ["O", "4c", 0.0531, 0.25, 0.7211], ["O", "4c", 0.4084, 0.25, 0.2653], ["O", "8d", 0.1627, 0.5332, 0.2778]]}}, "measured": ["Measured at an unlisted temperature: a = 10.201 Å, b = 5.983 Å and c = 4.755 Å (Yamazaki and Toraya, Journal of Applied Crystallography, 1999; COD 9014297). The relaxed volume is 2.2% smaller. In the measured cell, the relaxed fractional coordinates put every atom within 0.01 Å of its measured place."], "notes_on_the_results": {"notes": ["Relaxed Mg₂SiO₄: space group Pnma, 28 atoms in the primitive cell, 10.14 Å³ per atom, 3.29 g/cm³", "Neighbours: Mg1 has 6 O (2 at 2.06, 2 at 2.07 and 2 at 2.11 Å) [MgO₆ octahedron, angles 75 to 105°]. Mg2 has 6 O at 2.04 to 2.19 Å [MgO₆ octahedron, angles 72 to 110°]. Si has 4 O (1 at 1.61, 2 at 1.63 and 1 at 1.65 Å) [SiO₄ tetrahedron, angles 102 to 116°]. O1 has 1 Si at 1.65 Å and 3 Mg (1 at 2.04 and 2 at 2.06 Å). O2 has 1 Si at 1.61 Å and 3 Mg (2 at 2.07 and 1 at 2.16 Å). O3 has 1 Si at 1.63 Å and 3 Mg (1 at 2.05, 1 at 2.11 and 1 at 2.19 Å). The shortest Mg–Si distance is 2.67 Å, Mg–Mg 2.97 Å and Si–Si 3.59 Å.", "Formation energy: −3.134 eV per atom, from hcp Mg (space group P6_3/mmc), Si (space group Fd-3m) and O₂ molecules.", "Magnetism: no moments.", "r²SCAN had relaxed the crystal to 10.33 Å³ per atom.", "Band gap (r²SCAN0): 8.07 eV, direct, at Γ. On this structure r²SCAN's gap is 5.81 eV, and direct."]}, "run_times": {"this_calculation": ["r²SCAN single point, 2 runs (28 atoms): 5 s (18 k-points) and 19 s (36 k-points, spin-polarised) on 4 vCPUs.", "r²SCAN single point, 2 runs (28 atoms): 6 s (144 k-points) and 19 s (140 k-points) on 16 vCPUs.", "r²SCAN relaxation (28 atoms, 36 k-points, 4 steps): 8 s on 16 vCPUs (Intel Xeon).", "r²SCAN0 relaxation (28 atoms, 18 k-points, 6 steps): 35 s on 16 vCPUs (AMD EPYC).", "r²SCAN single point with band energies (28 atoms, 36 k-points, bands at 72 k-points): 7 s on 16 vCPUs (AMD EPYC).", "r²SCAN single point with band energies (28 atoms, 36 k-points, bands at 4 k-points): 11 s on 4 vCPUs (AMD EPYC).", "r²SCAN0 single point (28 atoms, 16 k-points): 20 s on 16 vCPUs (AMD EPYC).", "Together these used 28 vCPU-minutes."]}}